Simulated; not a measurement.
{"material": "amorphous SiO₂/largely crystalline HfO₂ with an oxide layer of 75% Pb and 25% Sr", "family": "dipole layers between amorphous silica and largely crystalline hafnia", "design": {"dopant": "Pb", "codopant": "Sr", "share": 25}, "added_cations_1e14_per_cm2": {"Pb": 5.44, "Sr": 1.81}, "method": "Learned potentials made this structure. NEP89 quenched the two films, and PET-MAD relaxed them, and then, with every mass set to 25 u, melted the middle of the stack at 5000 K, held it at 3200 K for 4.5 ps, cooled it to 1400 K in 9 ps and then to 100 K, and relaxed it. r²SCAN at 500 eV (PAW, Γ point, dipole correction) then relaxed it for up to 12 steps, towards 0.12 eV/Å. Atoms tagged 0 stayed where the potentials put them, and those tagged 2 moved as one body. The undoped stacks' and crystalline oxides' values were calculated beforehand in the DFT code, with the same PAW files. A threshold shift is the vacuum step of a blank, which is the same stack with a layer of HfO₂, less this stack's.", "check_against_measurements": "This method missed its check: for six elements, differences between mean shifts were 0.32 V off, where 0.25 was allowed and predicting no change gives 0.44. That supports a large change's direction, and not its size. The other quantities are unchecked. No measured shift was compared for Pb. Measured with Sr alone, in other stacks: the most negative of five caps of unknown dose (Kirsch et al., Applied Physics Letters, 2008), whose shifts were 0.25 to 0.6 V in size (Sivasubramani et al., VLSI Symposium 2007).", "limits": "There is no silicon channel, gate metal or fixed charge, and the layer was put at the interface by hand. The potentials have no explicit long-range electrostatics. PET-MAD's energies favour large dipoles more than r²SCAN's do, so it probably exaggerates differences between layers. The slab's free faces can set its gap. The melt's height is fixed by an assumed volume for each oxide, which the added thickness mostly repeats.", "note": "This is one small glass. Its step scatters from glass to glass by 0.6 to 1.2 V, depending on the layer, so only the mean of many is a prediction. A state's shares are as the DFT code divides it among the atoms, and another division would give other shares.", "zero_of_the_shifts": "The blank only adds HfO₂ to HfO₂, which should shift nothing, yet its vacuum step lies 0.26 ± 0.05 V from that of the stack with no layer, for an unknown cause. So the zero of these shifts is unsure by about that much, and those from the blank were mostly more negative than the measured ones.", "threshold_shift_of_all_cells_V": {"mean": -1.01, "standard_error": 0.082, "cells": 128, "mean_from_the_stack_with_no_layer": -0.745}, "r2SCAN": {"vacuum_step_hafnia_less_silica_eV": -0.675, "slab_gap_eV": 2.732, "highest_filled_state_shares": {"O": 0.7, "Si": 0.01, "Hf": 0.03, "Pb": 0.26, "Sr": 0.01}, "lowest_empty_state_shares": {"O": 0.34, "Si": 0.02, "Hf": 0.01, "Pb": 0.62, "Sr": 0.01}, "threshold_shift_V": -0.601, "largest_force_left_eV_per_angstrom": 0.068, "dopants": {"Pb": {"effective_coordination_number": 2.89, "oxygen_bond_angstrom": 2.254, "share_of_its_oxygens_on_Si": 0.57, "share_of_its_oxygens_on_Hf": 0.43}, "Sr": {"effective_coordination_number": 4.89, "oxygen_bond_angstrom": 2.497, "share_of_its_oxygens_on_Si": 0.3, "share_of_its_oxygens_on_Hf": 0.7}}, "Si_O_Si_bridges": 44, "oxygens_on_one_Si": 8, "O_O_bonds": 0}, "structure_from_the_learned_potentials": {"cell_angstrom": [10.5, 10.5, 30.0], "elements": "O O O O O O Si O Si Si Si O O O O O Si Si Si O O O O O O Si Si Si O O O Si O O O O Si O O O O Si O O O O Si Si O O Si Si O O Si O O O O O Si Si Si Si O O O Si O O O Si O O Hf O O Hf Hf Hf O O O Hf O O O O Hf O O O Hf O O Hf O O O O Hf O Hf O O Hf O O O O O O Hf Hf Hf O Hf Hf O O O Hf Hf O Hf O O O Hf O Hf O O O O O O O O Hf Hf O O Hf O Pb Pb O Sr O Pb Pb Sr O Pb O O O O Pb", "tags": "0100011001001011101011011001110111101000011011110111000011000001101010102222111211211221221221212221112212222111221111111222111212112121212222111111111111111111", "positions_angstrom": [[2.609, 7.785, 8.461], [5.84, 4.964, 12.202], [5.663, 5.964, 8.677], [4.306, 8.141, 6.512], [8.296, 1.01, 6.349], [7.755, 1.558, 17.549], [8.854, 2.975, 14.361], [8.242, 5.737, 7.672], [5.286, 4.387, 8.611], [9.805, 4.508, 11.925], [10.488, 8.053, 6.626], [6.395, 3.799, 7.602], [3.494, 3.68, 12.085], [2.153, 3.563, 5.892], [5.274, 3.631, 10.042], [1.252, 9.867, 9.6], [2.282, 4.681, 11.729], [8.825, 5.439, 6.186], [1.289, 8.262, 9.276], [3.838, 4.085, 7.949], [5.215, 0.555, 10.726], [2.823, 6.168, 12.177], [0.274, 1.742, 6.182], [8.956, 8.603, 11.536], [3.689, 8.855, 15.044], [6.728, 1.001, 6.679], [0.624, 3.317, 6.426], [3.468, 9.733, 13.737], [7.756, 6.862, 9.96], [9.63, 0.433, 10.937], [6.477, 1.127, 8.307], [5.951, 0.063, 9.395], [0.859, 4.475, 12.505], [7.336, 9.818, 9.853], [5.739, 2.385, 12.409], [6.797, 8.0, 7.696], [0.738, 3.558, 9.569], [1.538, 8.068, 6.108], [9.853, 0.628, 8.377], [2.889, 5.972, 6.437], [6.051, 10.086, 6.255], [2.022, 7.612, 12.221], [1.022, 1.986, 9.931], [4.785, 4.361, 5.532], [4.826, 0.067, 13.32], [1.94, 4.493, 10.148], [5.778, 0.792, 12.242], [0.219, 0.604, 9.713], [9.567, 6.902, 5.888], [9.893, 4.016, 10.369], [8.266, 10.024, 11.148], [8.138, 7.15, 11.505], [9.976, 4.324, 5.857], [4.895, 9.647, 8.577], [7.15, 6.618, 8.49], [6.222, 2.207, 5.695], [1.024, 7.81, 13.469], [1.266, 7.623, 10.765], [7.487, 4.775, 5.423], [0.604, 3.731, 7.981], [3.409, 4.463, 6.415], [5.507, 8.925, 7.258], [6.265, 3.812, 5.981], [5.101, 3.673, 11.666], [3.178, 8.762, 12.391], [0.049, 7.833, 8.278], [8.862, 4.224, 15.392], [2.859, 7.511, 6.877], [9.18, 6.0, 12.004], [9.984, 9.557, 6.277], [7.326, 0.213, 12.288], [9.77, 0.587, 6.77], [8.916, 3.62, 22.563], [1.923, 8.871, 22.57], [7.167, 10.285, 23.048], [3.667, 1.225, 24.577], [0.181, 4.726, 20.879], [3.69, 0.784, 19.384], [1.902, 3.393, 20.354], [5.418, 2.372, 24.151], [8.89, 7.291, 18.879], [8.862, 4.681, 18.883], [3.672, 8.916, 24.528], [0.372, 0.594, 18.991], [3.69, 7.461, 20.594], [1.92, 6.149, 22.76], [7.169, 6.476, 24.572], [0.172, 7.483, 20.604], [7.168, 5.034, 23.047], [1.919, 3.621, 22.566], [5.509, 7.266, 18.895], [5.422, 3.618, 22.564], [3.668, 10.284, 23.052], [5.461, 4.701, 18.875], [8.918, 8.869, 22.566], [7.226, 6.081, 19.177], [0.17, 6.475, 24.574], [5.417, 0.897, 22.762], [7.169, 1.226, 24.573], [8.927, 3.496, 12.806], [0.16, 6.065, 19.008], [7.137, 6.025, 17.045], [8.918, 2.372, 24.148], [3.67, 3.667, 24.522], [7.556, 2.103, 14.779], [1.921, 7.62, 24.152], [1.919, 0.899, 22.762], [0.168, 1.227, 24.575], [3.67, 6.474, 24.573], [7.289, 2.284, 20.425], [0.143, 6.233, 17.013], [3.681, 4.733, 20.835], [0.169, 10.286, 23.051], [3.669, 5.034, 23.046], [8.945, 8.656, 20.428], [8.921, 10.173, 19.016], [5.384, 3.419, 20.415], [3.665, 6.035, 19.042], [7.145, 4.788, 20.902], [2.153, 0.223, 13.951], [3.649, 2.232, 20.779], [5.419, 7.621, 24.148], [1.919, 2.372, 24.15], [0.168, 8.917, 24.526], [5.446, 8.593, 20.478], [3.692, 10.0, 20.946], [10.446, 2.255, 20.1], [8.918, 0.896, 22.76], [1.928, 8.548, 20.442], [5.417, 8.869, 22.563], [7.028, 0.724, 19.19], [7.126, 10.019, 20.918], [5.419, 6.146, 22.758], [1.94, 4.727, 18.894], [7.166, 8.918, 24.523], [2.069, 1.916, 18.826], [7.169, 3.669, 24.524], [2.075, 9.894, 18.885], [0.166, 3.668, 24.521], [0.168, 5.036, 23.048], [8.919, 7.621, 24.151], [8.92, 6.148, 22.76], [0.271, 10.016, 20.849], [8.927, 3.528, 20.491], [5.382, 9.957, 18.911], [8.548, 0.376, 15.954], [8.936, 6.406, 15.68], [3.859, 6.433, 17.035], [1.971, 7.706, 16.356], [0.212, 0.635, 16.965], [5.262, 6.573, 13.417], [5.569, 7.77, 16.676], [6.762, 3.578, 16.77], [7.199, 7.514, 20.712], [1.501, 1.931, 15.711], [10.113, 1.92, 14.573], [5.294, 1.98, 18.855], [1.912, 7.24, 18.815], [6.939, 7.478, 12.497], [0.117, 9.906, 13.406]]}, "structure_after_r2SCAN": {"cell_angstrom": [10.5, 10.5, 30.0], "elements": "O O O O O O Si O Si Si Si O O O O O Si Si Si O O O O O O Si Si Si O O O Si O O O O Si O O O O Si O O O O Si Si O O Si Si O O Si O O O O O Si Si Si Si O O O Si O O O Si O O Hf O O Hf Hf Hf O O O Hf O O O O Hf O O O Hf O O Hf O O O O Hf O Hf O O Hf O O O O O O Hf Hf Hf O Hf Hf O O O Hf Hf O Hf O O O Hf O Hf O O O O O O O O Hf Hf O O Hf O Pb Pb O Sr O Pb Pb Sr O Pb O O O O Pb", "tags": "0100011001001011101011011001110111101000011011110111000011000001101010102222111211211221221221212221112212222111221111111222111212112121212222111111111111111111", "positions_angstrom": [[2.609, 7.785, 8.461], [5.899, 4.958, 12.207], [5.663, 5.964, 8.677], [4.306, 8.141, 6.512], [8.296, 1.01, 6.349], [8.169, 1.457, 17.416], [9.085, 2.823, 14.258], [8.242, 5.737, 7.672], [5.286, 4.387, 8.611], [9.843, 4.497, 11.892], [10.488, 8.053, 6.626], [6.395, 3.799, 7.602], [3.538, 3.673, 12.092], [2.153, 3.563, 5.892], [5.286, 3.641, 10.041], [1.283, 9.876, 9.557], [2.33, 4.67, 11.703], [8.825, 5.439, 6.186], [1.294, 8.268, 9.273], [3.838, 4.085, 7.949], [5.264, 0.566, 10.721], [2.895, 6.157, 12.099], [0.274, 1.742, 6.182], [8.998, 8.568, 11.47], [3.889, 8.814, 14.964], [6.728, 1.001, 6.679], [0.624, 3.317, 6.426], [3.613, 9.697, 13.68], [7.753, 6.832, 9.96], [9.664, 0.415, 10.904], [6.477, 1.127, 8.307], [5.972, 0.05, 9.39], [0.9, 4.496, 12.471], [7.361, 9.802, 9.822], [5.807, 2.392, 12.397], [6.797, 8.0, 7.696], [0.773, 3.551, 9.56], [1.538, 8.068, 6.108], [9.853, 0.628, 8.377], [2.889, 5.972, 6.437], [6.051, 10.086, 6.255], [2.122, 7.609, 12.191], [1.053, 1.981, 9.916], [4.785, 4.361, 5.532], [4.943, 0.07, 13.3], [1.993, 4.466, 10.126], [5.869, 0.802, 12.221], [0.246, 0.605, 9.692], [9.567, 6.902, 5.888], [9.93, 4.036, 10.332], [8.313, 9.993, 11.107], [8.158, 7.133, 11.496], [9.976, 4.324, 5.857], [4.895, 9.647, 8.577], [7.15, 6.618, 8.49], [6.222, 2.207, 5.695], [1.187, 7.801, 13.476], [1.304, 7.651, 10.767], [7.487, 4.775, 5.423], [0.604, 3.731, 7.981], [3.409, 4.463, 6.415], [5.507, 8.925, 7.258], [6.265, 3.812, 5.981], [5.147, 3.678, 11.669], [3.318, 8.73, 12.326], [0.049, 7.833, 8.278], [9.15, 4.032, 15.324], [2.859, 7.511, 6.877], [9.184, 5.97, 11.999], [9.984, 9.557, 6.277], [7.402, 0.208, 12.247], [9.77, 0.587, 6.77], [9.329, 3.45, 22.37], [2.336, 8.701, 22.377], [7.579, 10.115, 22.856], [4.079, 1.055, 24.384], [0.587, 4.558, 20.683], [4.082, 0.63, 19.186], [2.302, 3.231, 20.164], [5.831, 2.202, 23.958], [9.295, 7.136, 18.69], [9.258, 4.531, 18.71], [4.084, 8.746, 24.336], [0.765, 0.443, 18.806], [4.084, 7.303, 20.406], [2.332, 5.98, 22.568], [7.582, 6.306, 24.38], [0.566, 7.321, 20.432], [7.581, 4.865, 22.854], [2.332, 3.452, 22.373], [5.895, 7.112, 18.717], [5.834, 3.448, 22.371], [4.08, 10.114, 22.859], [5.861, 4.544, 18.697], [9.331, 8.699, 22.374], [7.628, 5.924, 19.005], [0.582, 6.306, 24.382], [5.829, 0.728, 22.57], [7.581, 1.056, 24.38], [9.009, 3.418, 12.732], [0.545, 5.889, 18.844], [7.486, 5.883, 16.885], [9.33, 2.203, 23.955], [4.082, 3.497, 24.33], [7.821, 1.91, 14.679], [2.333, 7.45, 23.96], [2.331, 0.729, 22.569], [0.58, 1.057, 24.382], [4.083, 6.304, 24.38], [7.685, 2.126, 20.243], [0.513, 6.017, 16.851], [4.082, 4.569, 20.638], [0.581, 10.116, 22.858], [4.081, 4.865, 22.854], [9.344, 8.495, 20.236], [9.315, 10.012, 18.815], [5.783, 3.258, 20.23], [4.047, 5.873, 18.867], [7.547, 4.628, 20.713], [2.309, 0.186, 13.885], [4.051, 2.065, 20.584], [5.832, 7.452, 23.956], [2.331, 2.202, 23.958], [0.58, 8.747, 24.333], [5.838, 8.442, 20.288], [4.094, 9.84, 20.744], [10.836, 2.093, 19.909], [9.331, 0.726, 22.568], [2.319, 8.39, 20.253], [5.829, 8.7, 22.371], [7.423, 0.57, 19.021], [7.53, 9.861, 20.724], [5.832, 5.977, 22.565], [2.347, 4.56, 18.706], [7.578, 8.748, 24.33], [2.458, 1.763, 18.639], [7.581, 3.499, 24.332], [2.457, 9.738, 18.685], [0.578, 3.498, 24.329], [0.581, 4.866, 22.855], [9.332, 7.452, 23.959], [9.332, 5.978, 22.568], [0.671, 9.857, 20.647], [9.323, 3.364, 20.307], [5.784, 9.8, 18.711], [8.887, 0.218, 15.86], [9.289, 6.223, 15.545], [4.229, 6.268, 16.847], [2.276, 7.543, 16.212], [0.552, 0.529, 16.775], [5.27, 6.595, 13.382], [5.937, 7.611, 16.528], [7.03, 3.417, 16.637], [7.597, 7.358, 20.519], [1.765, 1.906, 15.554], [10.392, 1.817, 14.356], [5.693, 1.83, 18.661], [2.296, 7.075, 18.639], [6.976, 7.502, 12.495], [0.262, 9.938, 13.303]]}, "run_times": ["melt and quench of 2 cells with the learned potential PET-MAD, 64 runs (160 atoms): 2,044 to 4,398 s each on 4 vCPUs (AMD EPYC, Intel Xeon).", "r²SCAN relaxation, 128 runs (160 atoms): 132 to 1,260 s each on 16 vCPUs (AMD EPYC, Intel Xeon).", "HSE06 single point, 4 runs (160 atoms): 402 to 963 s each on 16 vCPUs (AMD EPYC, Intel Xeon)."]}